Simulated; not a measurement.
{"material": "amorphous Sn₆₅In₂₈Ga₇ oxide", "nominal_atomic_percent": {"Ga": 2.48, "In": 9.91, "O": 64.6, "Sn": 23.01}, "how_its_cells_were_made": "The learned potential PET-MAD-S 1.6 cooled 6 melts of about 100 atoms (starting temperature 3300 to 4000 K) at 73 to 240 K/ps, with its pressure corrected to DFT's, to 45% of their starting temperature, and then to 300 K in a few ps. VASP, in r²SCAN+rVV10 without spin, then relaxed each glass's atoms and volume at 0 K. Springs kept the hot anions from pairing. So fast a quench leaves more disorder than a real glass has, and the composition may really crystallise or unmix.", "cell": "Number 2 of 6. One cell's values scatter about the glass's.", "atoms_in_the_cell": {"Ga": 3, "In": 9, "O": 64, "Sn": 23}, "structure": {"method": "A learned potential's quench, last relaxed in r²SCAN+rVV10 by our DFT code.", "cubic_cell_side_angstrom": 10.822, "positions_angstrom": {"Ga": [[8.35, 8.02, 4.67], [10.51, 0.37, 0.7], [2.2, 3.12, 10.23]], "In": [[0.29, 9.51, 5.49], [3.47, 8.77, 4.92], [0.52, 8.14, 2.37], [8.38, 3.5, 6.06], [2.54, 5.43, 4.26], [2.97, 1.41, 6.82], [5.91, 2.65, 8.69], [8.16, 8.64, 10.62], [10.7, 5.92, 10.47]], "O": [[6.96, 8.86, 8.84], [0.69, 3.97, 0.07], [2.27, 5.17, 6.43], [10.4, 0.52, 4.56], [10.25, 1.69, 10.16], [7.18, 6.72, 10.79], [1.45, 2.43, 5.79], [10.42, 10.63, 7.33], [0.76, 6.56, 3.8], [9.49, 7.54, 1.1], [3.59, 8.3, 0.91], [9.64, 4.89, 1.89], [8.86, 10.72, 1.45], [6.58, 9.69, 0.85], [9.56, 3.19, 4.28], [7.86, 2.6, 0.84], [0.95, 9.86, 1.07], [6.92, 1.97, 5.67], [4.01, 6.95, 3.97], [4.06, 7.6, 6.73], [2.42, 1.28, 0.13], [7.43, 3.81, 7.96], [1.18, 4.03, 3.52], [4.54, 3.75, 7.15], [9.55, 8.09, 6.09], [1.33, 6.82, 0.78], [1.94, 2.63, 8.4], [1.69, 9.79, 9.28], [8.6, 6.35, 3.78], [6.7, 4.67, 5.27], [9.71, 8.9, 3.56], [2.87, 7.09, 9.04], [4.52, 5.92, 1.36], [2.25, 1.22, 3.4], [4.64, 1.18, 8.0], [6.71, 4.87, 2.43], [0.98, 8.14, 7.24], [5.36, 2.23, 2.01], [9.91, 7.52, 9.2], [3.29, 3.5, 1.07], [5.88, 1.07, 10.28], [0.31, 5.33, 8.39], [10.16, 5.04, 5.98], [8.96, 4.76, 10.24], [7.46, 0.95, 8.18], [6.64, 7.41, 5.32], [4.44, 1.39, 5.15], [2.64, 10.13, 6.46], [7.04, 0.68, 3.21], [10.63, 1.85, 1.96], [3.17, 4.73, 9.65], [5.03, 9.64, 3.91], [5.69, 9.76, 6.76], [5.92, 4.13, 10.18], [4.39, 4.35, 3.98], [7.85, 9.88, 5.0], [4.18, 9.6, 9.36], [4.12, 10.65, 1.56], [9.88, 2.68, 7.35], [8.02, 6.5, 7.69], [9.46, 10.16, 9.85], [1.66, 9.05, 4.01], [5.54, 6.23, 8.36], [6.56, 7.53, 2.67]], "Sn": [[8.88, 10.73, 3.45], [3.69, 5.53, 7.83], [5.32, 3.2, 5.36], [3.39, 1.69, 1.94], [5.18, 8.89, 2.03], [5.27, 4.09, 1.23], [2.93, 8.78, 7.96], [6.31, 7.75, 7.25], [6.86, 0.95, 1.2], [0.58, 2.15, 3.91], [9.37, 1.12, 8.46], [10.76, 9.21, 8.67], [0.8, 3.78, 7.17], [5.86, 10.55, 8.72], [7.29, 5.36, 9.25], [10.24, 5.07, 3.84], [3.14, 6.42, 0.1], [8.07, 6.24, 1.75], [6.12, 0.14, 5.09], [10.03, 6.6, 7.29], [5.85, 6.02, 3.97], [2.8, 10.09, 0.12], [9.72, 3.22, 0.67]]}}, "density": {"method": "The volume that VASP's r²SCAN+rVV10 gave after the learned potential's quench.", "known_error": "It was 4% from the measured density (root mean square) in 45 oxide glasses and dense films.", "g_per_cm3": 6.55}, "thermal_conductivity": {"method": "Calculated by the harmonic theory of Allen and Feldman, in r²SCAN+rVV10 without spin, by our plane-wave PAW DFT code. That relaxed the cell's atoms again at its volume, to 0.003 eV/Å, and found its force constants by perturbation theory, at 500 eV and Γ. They were interpolated to 4×4×4 wavevectors, with the long-ranged forces of the Born charges. A mode's diffusivity sums its couplings to the others by the heat flux, and we gave that sum's delta function a Gaussian's standard deviation of 1.1 meV, which is four spacings of the lower half of the modes. The modes have Bose–Einstein statistics, and the structure is frozen at every temperature. Anharmonicity, the long free paths of sound waves, any electrons' heat and a film's interfaces are left out.", "known_error": "It usually reads low, and it failed its check on films. For about 55 bulk oxide glasses at room temperature, it gave a median 0.8 of the measured value, and 0.65 to 1.1 for eight in ten. About a quarter of those were measured as diffusivities, which we multiplied by our own heat capacities. For 19 oxide and nitride films the median was 0.8 too, but that range was 0.5 to 1.6, and it predicted the changes between one laboratory's films no better than assuming none. In–Zn and In–Ga–Zn oxides read 0.45 to 0.75, and no oxide of Hf or Zr could be checked. Other temperatures are nearly unchecked, and the cold values can be much lower still, as Si₃N₄'s was at 100 K.", "at_300_k_w_per_m_k": 0.85, "along_x_y_and_z_at_300_k_w_per_m_k": [0.819, 0.929, 0.803], "by_temperature_w_per_m_k": {"100 K": 0.462, "150 K": 0.614, "200 K": 0.721, "250 K": 0.797, "300 K": 0.85, "400 K": 0.916, "500 K": 0.952, "600 K": 0.974}}, "dielectric_response": {"method": "Perturbation theory in r²SCAN+rVV10 by our DFT code, on a shifted 2×2×2 mesh, with the ions' part from the harmonic modes at Γ. One soft mode can dominate that part in a cell.", "known_error": "These weren't themselves checked against measurements. In 356 oxide cells both constants were a median 2% above those of a method in VASP, whose static constant erred by about 25% against measured oxides. That one was 1.6 to 1.8 times too high for five of nine films with much La or Zr, and only 0.4 to 0.6 of the four highest measured constants, those of Nb₂O₅, SrTa₂O₆, LaLuO₃ and a bismuth borate.", "electronic_dielectric_constant": 4.24, "static_dielectric_constant": 12.8, "mean_born_charges_e": {"Ga": 3.19, "In": 3.4, "O": -2.08, "Sn": 4.04}}, "notes_on_the_results": {"remarks": ["1 of the 6 melts showed Bragg peaks at first, and ended amorphous only when cooled again, faster."]}, "run_times": ["r²SCAN+rVV10 relaxation, perturbation theory with a field and Allen–Feldman sums in our DFT code (99 atoms): 664 s on 16 vCPUs (AMD EPYC)."]}